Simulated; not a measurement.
{"formula": "C10H8N2S2", "space_group": "P2_1/c", "property": "relaxed structure and formation energy", "method": {"name": "r²SCAN+rVV10", "program": "dft", "known_error": "On molecular and organic crystals with hydrogen in our tests, none with a Hubbard U, it put 14 formation energies 0.1 eV per atom below their measured enthalpies, and made volumes 5% too small, on average. Its competing phases and elements may have used any of our builds. Put on one zero, their energies agreed within 0.13 meV per atom in nine of ten, but about one magnetic run in fifty ended in another state."}, "notes": ["A learned potential took the relaxation's first steps, and DFT finished it. No distortion of lower symmetry was looked for, except any that an order of spins or orbitals brings, so the crystal may be unstable against one.", "The hull is built from a list of measured and predicted phases of these elements, in the same method. Most of those were relaxed by a learned potential and then loosely by DFT, which in a few left the potential's cell as it was.", "The formation energy leaves out zero-point energy, which matters with so much hydrogen.", "The cohesive energy is relative to free atoms, and not to free molecules.", "An organic compound can lie far above the hull and still keep, since its bonds change only over high barriers.", "The groups are judged by their atoms' distances, and leave out bonds to metals.", "A label such as C1 counts that element's sites, in the structure's order.", "The formation energy is relative to graphite, H₂ molecules, N₂ molecules and orthorhombic S₈.", "In a crystal of molecules, the gap in r²SCAN+rVV10 was typically 35 to 45% narrower than by G₀W₀ in our tests."], "caution": "Some of these results are doubtful; see the notes after them.", "values": {"formation_energy_eV_per_atom": -0.008, "energy_above_hull_meV_per_atom": 184, "cohesive_energy_eV_per_atom": 5.08, "band_gap_eV": 2.95, "gap_is_direct": false, "least_direct_gap_eV": 3.17, "density_g_per_cm3": 1.59, "volume_Å3_per_atom": 10.44, "magnetic_order": "none", "covalent_groups_of_non_metals_per_formula_unit": {"C10H8N2S2": 1}, "dimensions_of_bonding": 0, "is_polar": false, "nearest_neighbours_Å": {"C–H": 1.08, "C–N": 1.3, "C–C": 1.39, "C–S": 1.73}, "neighbours": {"C1": "1 H at 1.08 Å and 2 C at 1.39 Å (C–C–C 117°)", "C2": "1 N at 1.38 Å and 2 C at 1.39 and 1.42 Å", "C3": "2 C at 1.39 and 1.42 Å (123° apart) and 1 S at 1.73 Å", "C4": "1 N at 1.30 Å, 1 C at 1.48 Å (N–C–C 125°) and 1 S at 1.76 Å", "C5": "3 H (2 at 1.09 and 1 at 1.10 Å) and 1 C at 1.48 Å", "H1, H2, H3 and H4": "1 C at 1.08 to 1.10 Å", "N": "2 C at 1.30 and 1.38 Å (112° apart)", "S": "2 C at 1.73 and 1.76 Å (90° apart)"}, "lowest_mixture_of_other_formulas": [{"formula": "C", "share_of_atoms": 0.455}, {"formula": "(NH4)2S", "space_group": "Fm-3m", "share_of_atoms": 0.375, "formation_energy_eV_per_atom": -0.377, "structure_is_from": "OQMD"}, {"formula": "(NH4)2S5", "space_group": "P2_1/c", "share_of_atoms": 0.171, "formation_energy_eV_per_atom": -0.3, "structure_is_from": "the Materials Project"}], "energy_above_that_mixture_meV_per_atom": 184}, "measured": ["Measured at 153 K: a = 8.007 Å, b = 6.511 Å, c = 10.013 Å and β = 112.76° (Journal of Organic Chemistry, 2010; COD 4025174). The relaxed volume is 4.5% smaller. In the measured cell, the relaxed fractional coordinates put every atom but H within 0.05 Å of its measured place, and every H within 0.18 Å. A measured place of H is often rough, above all where it was found with X-rays, which hardly see H and put it too near the atom that it is bonded to.", "Measured: volume 10.94 Å³/atom (153 K, diffraction)."], "structure": {"cell": {"a": 8.197, "b": 6.491, "c": 9.353, "beta": 112.56}, "sites": [["C", "4e", 0.0345, 0.2073, 0.4641], ["C", "4e", 0.0864, 0.6674, 0.9676], ["C", "4e", 0.1182, 0.0382, 0.4324], ["C", "4e", 0.2865, 0.7354, 0.8688], ["C", "4e", 0.4088, 0.6455, 0.3172], ["H", "4e", 0.0616, 0.1365, 0.9383], ["H", "4e", 0.36, 0.488, 0.2904], ["H", "4e", 0.4186, 0.7145, 0.2146], ["H", "4e", 0.4581, 0.1405, 0.0921], ["N", "4e", 0.1845, 0.6843, 0.4307], ["S", "4e", 0.2721, 0.0335, 0.3474]], "relaxed_in": "r²SCAN+rVV10", "before_relaxation": {"source": "a measured one from the Crystallography Open Database", "space_group": "P2_1/c", "cell": {"a": 8.007, "b": 6.511, "c": 10.013, "beta": 112.76}, "sites": [["C", "4e", 0.0306, 0.2069, 0.464], ["C", "4e", 0.0875, 0.6652, 0.9678], ["C", "4e", 0.1156, 0.0391, 0.4322], ["C", "4e", 0.2873, 0.7306, 0.8699], ["C", "4e", 0.4122, 0.6517, 0.3192], ["H", "4e", 0.052, 0.1569, 0.9404], ["H", "4e", 0.3713, 0.5088, 0.3006], ["H", "4e", 0.4119, 0.7135, 0.2298], ["H", "4e", 0.4648, 0.1557, 0.1061], ["N", "4e", 0.1883, 0.6864, 0.4313], ["S", "4e", 0.2682, 0.0368, 0.3477]]}}, "notes_on_the_results": {"notes": ["Its cell's c ends 7% shorter than in the measured structure from which it began. The calculation leaves out thermal and zero-point expansion.", "The strongest bonds, judged by their lengths, form separate C₁₀H₈N₂S₂ groups, and the shortest contact between those is H–N at 2.33 Å. Between atoms other than H it is C–C at 3.24 Å.", "Another structure of this formula, in space group C222_1, made of separate C₁₀H₈N₂S₂ molecules whose atoms are bonded differently, lies 62 meV per atom above the crystal.", "No moments survive from a start with parallel spins.", "The band gap is indirect, from the zone-boundary point k = (0.5, 0.5, −0.5) to the zone-boundary point k = (0, 0.5, 0.5). The least direct gap lies at a point near k = (0.34, 0.44, −0.46). Here k is in the reciprocal axes of the conventional cell."]}, "run_times": {"relaxation_and_ground_state": ["The learned potential PET-MAD, first guess at the structure, which DFT may not use (44 atoms): 19 s on 4 vCPUs (AMD EPYC).", "r²SCAN+rVV10 single point (44 atoms, 24 k-points, spin-polarised): 12 s on 16 vCPUs (Intel Xeon).", "r²SCAN+rVV10 relaxation, 3 runs (44 atoms): from 10 s (24 k-points, 2 steps) to 32 s (24 k-points, 16 steps) on 16 vCPUs, summing to 63 s.", "r²SCAN+rVV10 single point with band energies, 4 runs (44 atoms, 24 k-points): from 7 s (bands at 15 k-points) to 23 s (bands at 74 k-points) on 16 vCPUs, summing to 55 s.", "Together these used 36 vCPU-minutes."]}}